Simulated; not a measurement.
{"series": "Bi in place of Sb at the dislocations of GaSb", "what_changes": "the dislocation", "about": "These values are gathered from the members' own records, and the series may have further members that aren't given here. A pair of members is compared in the methods that have both. The methods disagree on it if two put it in opposite orders, each by more than any stated margin, and it's otherwise too close to tell if one is within that margin. Signs are counted likewise. A percentage is null where the mean size is within the margin. Agreement between methods doesn't show that they're right.", "quantities": [{"quantity": "the binding energy at the best place found, with the Fermi level at mid-gap unless a note says otherwise, in eV (positive for attraction)", "methods_and_checks": ["Plane-wave PAW DFT, on periodic arrays of dislocations 1 to 4 nm apart. r²SCAN relaxed the structures, and the other methods are single points. This kind of calculation missed its small check against measurements. In Si, r²SCAN binds neutral O 44% and neutral B 90% more strongly than measured, and neutral Au 53% more weakly, though measurements average over sites. A weaker check of sites, mostly against images of nitride alloys, passed with 9 of 10: in eight cases in GaN, AlN and diamond (four from one experiment) r²SCAN puts the solute on the observed side of the core, as its size alone would, and in GaN it picks the dislocation that gathers more Al, but not the one that gathers more Mg. Binding energies in other hosts, and the charge levels, are unchecked."], "members": [{"member": "90° Shockley partial (Ga core; double period)", "note": "Its record lists doubts.", "r²SCAN": 0.15, "HSE06": 0.14, "dielectric-dependent r²SCAN hybrid": 0.15}, {"member": "90° Shockley partial (Sb core; double period)", "note": "In r²SCAN the clean cell would itself take up charge at that Fermi level, so the neutral line isn't the true reference there. Its record lists other doubts.", "r²SCAN": 0.15, "HSE06": 0.14, "dielectric-dependent r²SCAN hybrid": 0.15}, {"member": "30° Shockley partial (Ga core)", "note": "Its record lists doubts.", "r²SCAN": 0.1, "HSE06": 0.1, "dielectric-dependent r²SCAN hybrid": 0.1}, {"member": "30° Shockley partial (Sb core)", "note": "Its record lists doubts.", "r²SCAN": 0.11, "HSE06": 0.1, "dielectric-dependent r²SCAN hybrid": 0.11}], "agreement": {"margin": 0.03, "all methods": {"on_each_member's_sign": {"agree": 4, "disagree": 0}, "on_each_pair's_order": {"agree": 4, "disagree": 0, "too_close_to_tell": 2}}, "HSE06 against r²SCAN": {"on_each_member's_sign": {"agree": 4, "disagree": 0}, "on_each_pair's_order": {"agree": 4, "disagree": 0, "too_close_to_tell": 2}, "mean_difference": -0.0075, "mean_absolute_difference_as_percent_of_the_mean_size": 5.9, "mean_absolute_difference_in_changes_between_members_as_percent_of_their_mean_size": 15.8}, "dielectric-dependent r²SCAN hybrid against r²SCAN": {"on_each_member's_sign": {"agree": 4, "disagree": 0}, "on_each_pair's_order": {"agree": 4, "disagree": 0, "too_close_to_tell": 2}, "mean_difference": 0.0, "mean_absolute_difference_as_percent_of_the_mean_size": 0.0, "mean_absolute_difference_in_changes_between_members_as_percent_of_their_mean_size": 0.0}}}]}